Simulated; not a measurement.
{"formula": "Gd2TiO5", "space_group": "Pnma", "property": "lattice thermal conductivity", "of": {"temperature_K": 300}, "method": {"name": "the phonons' Boltzmann equation with three-phonon, four-phonon and isotope scattering but none by spins, and wave-like tunnelling between branches, on forces from r²SCAN", "program": "The DFT code, phono3py 4.13 and FourPhonon 1.3, with our own scripts for the force constants", "known_error": "In our test of r²SCAN near 300 K on 7 crystals with such strongly damped phonons, it was typically a factor of 1.4 from the measured value, and mostly too low. None of those was a metal or a magnet, or held hydrogen."}, "notes": ["The crystal is taken as perfectly ordered, and any mixing of its elements on one kind of site, as in a solid solution, would usually lower the conductivity, and greatly if their masses differ widely.", "The conductivity is a mean over directions, for the perfect lattice as it is at 0 K, whether or not that survives to this temperature.", "The force constants were fitted to the forces in 46 randomly displaced supercells, with Born charges found by perturbation theory with PBEsol, on the crystal as relaxed in that.", "The strongest bonds set the cubic forces' share, which says little of a loosely held atom.", "The carriers' medians are weighted by the heat that each mode carries, and that of the free path needn't be the product of the other two. These medians follow whichever modes still carry the heat, so more scattering can raise them.", "Branches are counted from the lowest at each wavevector.", "The phonons' mesh has 165 wavevectors, and a listed mode's share of the heat is that of all its equivalent wavevectors together. The modes nearest Γ also stand for the longer waves that the mesh misses, so their shares, and those of the lowest frequencies, depend on the mesh.", "Tunnelling between branches is in the conductivity, and is left out of the shares of the heat and of the medians.", "An element's sites are numbered in the order in which the structure lists them.", "The heat capacity and the diffusivity too are the vibrations' alone.", "Wavevectors q are in the reciprocal axes of the conventional cell.", "The remaining notes are on the crystal's structure and ground state.", "A crystal with this formula and space group has been made, but this one began from another, predicted structure, and needn't have the same arrangement of atoms.", "In a wide-gap oxide of Ti, V, Nb, Ta, Mo or W, the gap in r²SCAN is typically 0 to 15% below the measured edge of absorption, by our tests.", "r²SCAN can choose the wrong magnetic order, or give one to a crystal that really has none."], "caution": "Some of these results are doubtful; see the notes after them.", "values": {"conductivity_W_per_m_K": 2.2, "conductivity_by_axis_W_per_m_K": {"a": 1.9, "b": 2.9, "c": 1.9}, "isotopically_pure_conductivity_W_per_m_K": 2.3, "conductivity_in_100_nm_grains_W_per_m_K": 1.8, "conductivity_by_axis_within_one_100_nm_grain_W_per_m_K": {"a": 1.5, "b": 2.5, "c": 1.5}, "frequency_below_which_heat_is_carried_in_100_nm_grains_cm-1": {"50%": 75, "90%": 346}, "percent_of_heat_by_the_lowest_three_branches_in_100_nm_grains": 30, "lattice_thermal_diffusivity_mm2_per_s": 0.91, "isochoric_heat_capacity_MJ_per_m3_K": 2.46, "heat_carriers": {"median_free_path_nm": 10, "median_speed_km_per_s": 2.4, "median_lifetime_ps": 5.7, "percent_of_heat_capacity_that_carries_half_the_heat": 0.7}, "frequency_below_which_heat_is_carried_cm-1": {"50%": 53, "90%": 302}, "percent_of_heat_by_frequency_cm-1": {"0 to 50": 48, "50 to 100": 23, "100 to 150": 7, "150 to 200": 5, "200 to 250": 5, "250 to 300": 1, "300 to 350": 3, "350 to 400": 2, "400 to 450": 1, "over 450": 4}, "percent_of_heat_by_branch": {"1": 11, "2": 28, "3": 4, "4": 9, "5": 4, "6": 1, "7 to 96": 42}, "modes_that_carry_the_most_heat": [{"branch": 2, "at": "q = (1/5, 0, 0)", "equivalent_wavevectors": 2, "frequency_cm-1": 28, "speed_km_per_s": 2.9, "lifetime_ps": 58, "percent_of_heat": 7.3}, {"branch": 2, "at": "q = (1/5, 0, 1/3)", "equivalent_wavevectors": 4, "frequency_cm-1": 36, "speed_km_per_s": 2.8, "lifetime_ps": 29, "percent_of_heat": 5.3}, {"branch": 2, "at": "q = (0, 0, 1/3)", "equivalent_wavevectors": 2, "frequency_cm-1": 24, "speed_km_per_s": 3.2, "lifetime_ps": 41, "percent_of_heat": 5.0}, {"branch": 2, "at": "q = (0, 1/11, 0)", "equivalent_wavevectors": 2, "frequency_cm-1": 29, "speed_km_per_s": 3.5, "lifetime_ps": 28, "percent_of_heat": 4.9}, {"branch": 1, "at": "q = (0, 1/11, 0)", "equivalent_wavevectors": 2, "frequency_cm-1": 26, "speed_km_per_s": 2.8, "lifetime_ps": 43, "percent_of_heat": 4.6}, {"branch": 4, "at": "q = (0, 0, 1/3)", "equivalent_wavevectors": 2, "frequency_cm-1": 42, "speed_km_per_s": 4.1, "lifetime_ps": 16, "percent_of_heat": 3.1}, {"branch": 2, "at": "q = (0, 1/11, 1/3)", "equivalent_wavevectors": 4, "frequency_cm-1": 33, "speed_km_per_s": 2.7, "lifetime_ps": 17, "percent_of_heat": 2.8}, {"branch": 4, "at": "q = (0, 1/11, 1/3)", "equivalent_wavevectors": 4, "frequency_cm-1": 50, "speed_km_per_s": 2.8, "lifetime_ps": 13, "percent_of_heat": 1.6}], "heat_capacity_weighted_anharmonic_linewidth_percent_of_frequency": 4.6, "cubic_forces_at_classical_thermal_displacements_percent_of_harmonic": 15, "four_phonon_percent_of_heat_carrying_phonons_scattering": 8, "tunnelling_percent_of_conductivity": 27}, "structure": {"cell": {"a": 7.558, "b": 3.632, "c": 15.633}, "sites": [["Gd", "4c", 0.1237, 0.25, 0.2398], ["Gd", "4c", 0.1444, 0.25, 0.5743], ["Ti", "4c", 0.1407, 0.25, 0.9178], ["O", "4c", 0.2675, 0.25, 0.8195], ["O", "4c", 0.356, 0.25, 0.9864], ["O", "4c", 0.3912, 0.25, 0.4555], ["O", "4c", 0.391, 0.25, 0.1703], ["O", "4c", 0.4161, 0.25, 0.6476]], "relaxed_in": "r²SCAN", "starting_structure": "a calculated one from the Alexandria database"}, "ground_state": {"method": "r²SCAN", "program": "dft", "energy_above_hull_meV_per_atom": 46, "magnetic_order": "ferrimagnetic", "kind_of_order_is_decided_in_this_method": false}, "notes_on_the_results": {"notes": ["The forces are those of the ferrimagnetic state that was calculated, at 0 K. Its spins then have less symmetry than the crystal, so the fit averages the force constants over their domains, and misses the harmonic forces by 0.2%. Heat that the spins carry is left out, and so is their scattering of phonons. That scattering would lower the lattice's part, above all where the spins are disordered. In our test at 300 K, MnF₂, MnO and MnTe, and NiO and Fe₂O₃ with a U, came out at 0.7 to 1.4 times their measured conductivities, but Cr₂O₃ at 3.4 times.", "The conductivity would be 8% higher without four-phonon scattering, and unchanged in the relaxation-time approximation.", "Our own correction for the longest sound waves, which phono3py's mesh samples poorly, gives 13% of the conductivity.", "The grains' walls are taken to scatter every phonon. The conductivity in grains includes 0.61 W/(m K) of tunnelling, which was calculated again with the walls' scattering added to the modes' widths. The values by axis within one grain include tunnelling.", "Tunnelling isn't calculated again for the mean values without four-phonon scattering and with one isotope of each element, but is held at 0.61 W/(m K).", "By the fitted force constants, the lowest optical mode at Γ is 40 cm⁻¹, moving the atoms mostly along a, with 72% of its kinetic energy on Gd (63% on Gd1), 14% on Ti and 13% on O; and the lowest mode of the waves that double the cell, at q = (0, 0, 1/2), is 26 cm⁻¹, moving the atoms mostly along a, with 71% of its kinetic energy on Gd (42% on Gd1 and 29% on Gd2), 17% on O and 13% on Ti. Under 40 cm⁻¹ the fit can be off by tens of cm⁻¹, and can hide a weak instability. A mode can be low because its atoms are heavy, so these shares needn't show which atom is held most loosely.", "At 300 K its phonons are strongly damped. Heat then also shifts their frequencies, which is left out, and can change the value by a third or more.", "A separate calculation of its harmonic spectrum, by frozen waves, found no imaginary mode at its own wavevectors.", "The remaining notes are on the crystal's structure and ground state.", "The crystal lies 46 meV per atom above another structure of this formula, one from the Materials Project in space group Pnma too but with its atoms arranged differently.", "The magnetic order is undecided, since the lowest states are too close to rank with confidence.", "The gap depends on the order: in r²SCAN and on the same k-points, another state, with opposed spins and no net moment, has a gap that is 0.05 eV wider."]}, "run_times": {"this_property": ["Drawing of randomly displaced supercells: 4 s on 4 vCPUs (AMD EPYC).", "r²SCAN single point, 50 runs (spin-polarised): from 33 s (96 atoms, 4 k-points) to 1.9 min (160 atoms, 4 k-points) on 16 vCPUs (AMD EPYC), summing to 47 min.", "PBEsol single point (32 atoms, 30 k-points, spin-polarised): 65 s on 4 vCPUs (AMD EPYC).", "PBEsol single point (32 atoms, 96 k-points, spin-polarised): 49 s on 16 vCPUs (AMD EPYC).", "PBEsol relaxation (32 atoms, 30 k-points, spin-polarised, 8 steps): 40 s on 16 vCPUs (AMD EPYC).", "PBEsol single point with band energies, 2 runs (32 atoms, 96 k-points, spin-polarised): 44 s (bands at 10 k-points) and 79 s (bands at 69 k-points) on 16 vCPUs (AMD EPYC).", "PBEsol DFPT permittivity and Born charges with their ground state (32 atoms, 36 k-points, further k-points of its own for the field's response, spin-polarised): 2.9 min on 16 vCPUs (AMD EPYC).", "phono3py and FourPhonon, phonon Boltzmann transport with three-phonon scattering and randomly sampled four-phonon processes, after a fit of force constants to given forces (32 atoms, 165 three-phonon q-points): 6.9 min on 16 vCPUs (AMD EPYC).", "Together these used 16 vCPU-hours."]}}